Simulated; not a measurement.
{"material": "Ir₂P on 6H-SiC(0001)", "family": "contacts to silicon carbide", "design": {"semiconductor": "6H-SiC", "face": "(0001)", "contact": "Ir2P"}, "name": "Ir₂P on 6H-SiC(0001)", "semiconductor": "6H-SiC", "semiconductor_face": "(0001)", "contact": "Ir2P", "contact_structure": "relaxed from COD 1539075", "contact_space_group": "Fm-3m", "spin": "none, so any magnetic order is left out", "terminating_element": null, "segregated_element": null, "method": "Periodic cells of alternating semiconductor and contact, each with two interfaces and its own orientation of the contact, which takes the strain. The learned potential PET-MAD chose each cell's endings and arrangement. Our DFT code then relaxed all but the semiconductor's middle in r²SCAN (PAW, 480 eV). A barrier joins r²SCAN's Fermi level to the bulk's HSE06 band edges through the electrostatic potential in that middle, with spin–orbit coupling in the valence edge. It is the named face's, and the interface energy is the mean of that face's and the opposite one's. The interface energy is against the bulk semiconductor and the strained contact, whose strain energy is the learned potential's, at the chemical potentials given, which are in the middle of any range that is left free, and against the pure element for any added atoms. That with no reservoir has each cell at the potentials that favour it least, of those that the two crystals allow. A relaxation has settled once its forces are under 0.12 eV/Å and the next step promises under 0.03 eV, or once they are under 0.35 eV/Å and two steps have gained under 0.03 eV.", "check_against_measurements": {"summary": "This method failed its comparison with measurements on such contacts. Against 8 published barriers of cleanly laid or reacted contacts on bare 6H-SiC, it was 0.39 eV off (root mean square), and 0.18 eV too high on average. Seven more, on oxygen-covered 3C-SiC, were 0.71 eV too low. Over all 15, the difference between two contacts was 0.51 eV off, which is worse than the 0.41 eV of predicting none, and had the right sign in only 12 of 23 pairs that differ by 0.2 eV or more. Most compounds, and interface energies, are unchecked. The calculated gaps are 0.11 to 0.14 eV under the measured ones in Hara's thesis (Kyoto University). So these values are this method's, and aren't known to be a real contact's.", "properties": {}}, "notes": ["on this polar face the barrier is rough, as the potential's slope in the semiconductor's middle is followed in a straight line to the face", "every interface is clean and at 0 K; the search lets the outer 3 to 4 Å of each crystal mix, which for a reactive metal can take up most or all of the contact, as that may be only 11 Å thick", "the search is short and can miss the lowest arrangement, and the barriers have no image lowering or band bending", "the k-mesh is shifted to leave out the zone's centre, so states at a band's very edge aren't sampled; a negative barrier means that the Fermi level lies in the band, and its size is rough", "VASP supplied the band edges' small steps from the k-mesh to the true extrema, and the spin–orbit shift", "the search could add or remove outer atoms, so the element that meets the contact needn't be the one that usually ends this face"], "electron_barrier_eV": 1.69, "hole_barrier_eV": 1.22, "hse06_band_gap_eV": 2.91, "interface_energy_J_per_m2": 1.1, "interface_energy_with_no_reservoir_J_per_m2": 1.69, "values_are": "means over the cells", "cells_without_a_result": 0, "barrier_standard_error_eV": 0.26, "barrier_standard_error_is": "from these cells' scatter", "chemical_potentials_against_the_elements_eV": {"Si": -0.36, "C": -0.36, "Ir": -0.36, "P": -0.71}, "cells": [{"contact_face": "(100)", "contact_strains_percent": [-0.2, -3.9], "area_angstrom2": 73.8, "formula": "C81Ir48P20Si92", "electron_barrier_eV": 1.94, "hole_barrier_eV": 0.96, "interface_energy_J_per_m2": 1.06, "rough_electron_barrier_at_the_opposite_face_eV": 0.92, "k_mesh": [6, 2, 1], "largest_force_eV_per_angstrom": 0.094, "relaxation_settled": true, "thickest_mixed_layer_angstrom": 0.3, "contact_atoms": 68, "contact_atoms_over_3.6_angstrom_from_the_semiconductors": 38, "structure_from_the_learned_potential": {"lattice_angstrom": [[0.0, 5.329, 0.0], [-13.845, -2.664, 0.0], [-4.918, -3.181, 37.897]], "species": ["Ir", "Ir", "Ir", "Ir", "Ir", "Ir", "Ir", "Ir", "Ir", "Ir", "P", "P", "P", "P", "P", "Ir", "Ir", "Ir", "Ir", "Ir", "Ir", "Ir", "Ir", "Ir", "Si", "Si", "Si", "Si", "Si", "Si", "Si", "Si", "Si", "C", "C", "C", "C", "C", "C", "C", "C", "C", "Si", "Si", "Si", "Si", "Si", "Si", "Si", "Si", "Si", "C", "C", "C", "C", "C", "C", "C", "C", "C", "Si", "Si", "Si", "Si", "Si", "Si", "Si", "Si", "Si", "C", "C", "C", "C", "C", "C", "C", "C", "C", "Si", "Si", "Si", "Si", "Si", "Si", "Si", "Si", "Si", "C", "C", "C", "C", "C", "C", "C", "C", "C", "Si", "Si", "Si", "Si", "Si", "Si", "Si", "Si", "Si", "C", "C", "C", "C", "C", "C", "C", "C", "C", "Si", "Si", "Si", "Si", "Si", "Si", "Si", "Si", "Si", "C", "C", "C", "C", "C", "C", "C", "C", "C", "Si", "Si", "Si", "Si", "Si", "Si", "Si", "Si", "Si", "C", "C", "C", "C", "C", "C", "C", "C", "C", "Si", "Si", "Si", "Si", "Si", "Si", "Si", "Si", "Si", "C", "C", "C", "C", "C", "C", "C", "C", "C", "Si", "Si", "Si", "Si", "Si", "Si", "Si", "Si", "Si", "C", "C", "C", "C", "C", "C", "C", "C", "C", "Si", "Si", "Si", "Si", "Si", "Si", "Si", "Si", "Si", "Ir", "Ir", "Ir", "Ir", "Ir", "Ir", "Ir", "Ir", "Ir", "Si", "Si", "P", "P", "P", "P", "P", "Ir", "Ir", "Ir", "Ir", "Ir", "Ir", "Ir", "Ir", "Ir", "Ir", "P", "P", "P", "P", "P", "Ir", "Ir", "Ir", "Ir", "Ir", "Ir", "Ir", "Ir", "Ir", "Ir", "P", "P", "P", "P", "P"], "cartesian_positions_angstrom": [[-8.147, 2.222, -16.725], [-2.623, 2.204, -16.723], [-13.699, -0.448, -16.664], [-10.915, -0.457, -16.659], [-10.914, 2.202, -16.681], [-13.696, 2.209, -16.676], [-8.149, -0.443, -16.655], [-5.383, -0.451, -16.68], [-2.617, -0.461, -16.666], [-5.385, 2.213, -16.582], [-12.308, -1.79, -15.342], [-6.764, 3.552, -15.324], [-4.003, 0.874, -15.328], [-9.5, 0.878, -15.31], [-1.269, 3.552, -15.311], [-2.623, 2.269, -13.939], [-8.148, 2.163, -13.938], [-13.72, -0.473, -13.837], [-10.822, -0.476, -13.826], [-10.895, 2.222, -13.833], [-13.794, 2.227, -13.822], [-7.984, -0.525, -13.777], [-2.794, -0.374, -13.765], [-5.382, 2.22, -13.542], [-1.406, 0.93, -12.421], [-9.364, 3.506, -12.42], [-12.306, -1.791, -12.353], [-7.142, 0.99, -12.281], [-3.627, 3.425, -12.265], [-4.57, 0.487, -12.227], [-6.194, 3.949, -12.229], [-13.441, 0.881, -12.021], [-11.169, 0.863, -12.019], [-1.518, 0.88, -10.489], [-9.253, -1.773, -10.486], [-12.308, -1.785, -10.435], [-7.616, 0.923, -10.431], [-3.164, 3.508, -10.414], [-6.199, 3.582, -10.365], [-4.566, 0.844, -10.363], [-0.032, 3.547, -10.256], [-10.736, 0.893, -10.252], [-1.597, 4.432, -9.812], [-9.18, 1.796, -9.794], [-7.718, -0.862, -9.793], [-3.059, 1.748, -9.784], [-6.109, 1.795, -9.756], [-10.761, -0.909, -9.752], [-0.011, 1.748, -9.751], [-4.649, 4.427, -9.703], [-12.309, 1.783, -9.673], [-1.567, 4.442, -7.903], [-7.71, -0.875, -7.898], [-9.207, 1.789, -7.894], [-3.065, 1.768, -7.89], [-6.138, 1.784, -7.876], [-13.848, -0.909, -7.873], [-10.769, -0.904, -7.873], [-4.626, 4.435, -7.842], [-12.308, 1.784, -7.821], [-1.542, 2.664, -7.247], [-7.682, 2.677, -7.244], [-9.232, 0.009, -7.244], [-6.166, 0.005, -7.236], [-3.084, -0.001, -7.23], [-4.603, 2.658, -7.227], [-12.309, -0.013, -7.227], [-0.022, 5.319, -7.224], [-10.752, 2.661, -7.22], [-12.309, -0.007, -5.344], [-9.232, 0.004, -5.352], [-10.763, 2.663, -5.339], [-6.16, 0.002, -5.349], [-7.688, 2.669, -5.352], [-3.079, 0.0, -5.344], [-4.611, 2.661, -5.343], [-0.009, -0.004, -5.341], [-1.54, 2.666, -5.354], [-0.005, 1.774, -4.716], [-10.766, -0.888, -4.715], [-12.308, 1.774, -4.717], [-7.694, -0.886, -4.718], [-9.225, 1.778, -4.716], [-4.618, 4.441, -4.718], [-6.153, 1.778, -4.717], [-1.544, 4.439, -4.714], [-3.075, 1.775, -4.715], [0.0, 1.776, -2.831], [-10.768, -0.888, -2.831], [-12.307, 1.776, -2.831], [-7.692, -0.888, -2.831], [-9.23, 1.776, -2.831], [-4.615, 4.441, -2.831], [-6.153, 1.776, -2.831], [-1.538, 4.441, -2.831], [-3.077, 1.776, -2.831], [-1.538, 0.888, -2.204], [-12.307, -1.776, -2.204], [0.0, 3.553, -2.204], [-9.23, -1.776, -2.204], [-10.768, 0.888, -2.204], [-6.153, 3.553, -2.204], [-7.692, 0.888, -2.204], [-3.077, 3.553, -2.204], [-4.615, 0.888, -2.204], [-1.538, 0.888, -0.317], [-12.307, -1.776, -0.317], [0.0, 3.553, -0.317], [-9.23, -1.776, -0.317], [-10.768, 0.888, -0.317], [-6.153, 3.553, -0.317], [-7.692, 0.888, -0.317], [-3.077, 3.553, -0.317], [-4.615, 0.888, -0.317], [-12.307, 0.0, 0.314], [-9.23, 0.0, 0.314], [-10.768, 2.664, 0.314], [-6.153, 0.0, 0.314], [-7.692, 2.664, 0.314], [-3.077, 0.0, 0.314], [-4.615, 2.664, 0.314], [0.0, 0.0, 0.314], [-1.538, 2.664, 0.314], [-12.307, 0.0, 2.206], [-9.23, 0.0, 2.206], [-10.768, 2.664, 2.206], [-6.153, 0.0, 2.206], [-7.692, 2.664, 2.206], [-3.077, 0.0, 2.206], [-4.615, 2.664, 2.206], [0.0, 0.0, 2.206], [-1.538, 2.664, 2.206], [-1.538, 0.888, 2.831], [-12.307, -1.776, 2.831], [0.0, 3.553, 2.831], [-9.23, -1.776, 2.831], [-10.768, 0.888, 2.831], [-6.153, 3.553, 2.831], [-7.692, 0.888, 2.831], [-3.077, 3.553, 2.831], [-4.615, 0.888, 2.831], [-1.536, 0.887, 4.721], [-12.306, -1.776, 4.721], [-0.0, 3.552, 4.721], [-9.232, -1.777, 4.715], [-10.771, 0.887, 4.721], [-6.154, 3.557, 4.71], [-7.694, 0.891, 4.712], [-3.075, 3.552, 4.715], [-4.612, 0.891, 4.712], [0.001, 1.777, 5.358], [-10.767, -0.891, 5.357], [-12.308, 1.777, 5.358], [-7.694, -0.885, 5.342], [-9.233, 1.776, 5.352], [-4.613, 4.444, 5.342], [-6.154, 1.78, 5.338], [-1.54, 4.438, 5.357], [-3.074, 1.776, 5.352], [-6.154, 1.782, 7.21], [-7.694, -0.883, 7.218], [-4.613, 4.446, 7.217], [-9.234, 1.778, 7.236], [-3.073, 1.778, 7.236], [-1.546, 4.435, 7.244], [-10.762, -0.894, 7.245], [-12.31, 1.78, 7.246], [-13.84, -0.884, 7.246], [-6.154, 0.004, 7.845], [-4.618, 2.671, 7.852], [-7.689, 2.672, 7.853], [-3.084, 0.003, 7.878], [-12.292, 0.002, 7.879], [-9.224, 0.003, 7.878], [-0.014, 5.33, 7.879], [-1.538, 2.658, 7.893], [-10.769, 2.659, 7.895], [-6.154, 0.004, 9.71], [-4.626, 2.679, 9.725], [-7.681, 2.68, 9.726], [-12.264, 0.003, 9.764], [-3.097, 0.006, 9.766], [-9.211, 0.007, 9.767], [-0.043, 0.003, 9.762], [-10.775, 2.643, 9.799], [-1.533, 2.642, 9.796], [-6.152, 1.774, 10.365], [-4.639, -0.884, 10.409], [-7.668, -0.882, 10.409], [-3.118, 1.785, 10.433], [-12.36, 1.784, 10.422], [-9.187, 1.786, 10.433], [-13.792, -0.88, 10.42], [-1.581, 4.418, 10.44], [-10.725, -0.91, 10.444], [-6.144, 1.373, 12.677], [-3.55, 1.894, 12.777], [-8.743, 1.895, 12.777], [-13.002, 1.901, 12.759], [-13.142, -0.763, 12.757], [-4.769, 4.375, 12.795], [-7.533, -0.94, 12.793], [-1.98, 4.171, 12.833], [-10.319, -1.157, 12.839], [-10.907, 1.068, 12.972], [-1.386, 1.064, 12.971], [-6.153, 3.055, 14.207], [-11.798, -2.174, 14.255], [-0.497, 3.16, 14.253], [-3.422, 0.154, 14.281], [-8.881, 0.158, 14.284], [-10.34, 1.658, 15.406], [-1.962, 1.658, 15.415], [-4.756, 1.651, 15.569], [-7.546, 1.653, 15.576], [-13.064, -0.909, 15.672], [-13.081, 1.755, 15.691], [-7.51, -1.025, 15.674], [-4.79, 4.302, 15.685], [-2.007, 4.312, 15.7], [-10.292, -1.016, 15.718], [-3.393, 2.983, 17.036], [-0.644, 0.408, 17.038], [-8.898, 2.985, 17.04], [-6.15, 0.361, 17.033], [-11.66, 0.405, 17.045], [-13.062, 1.723, 18.454], [-10.308, -0.964, 18.486], [-4.762, 4.34, 18.445], [-2.01, 1.702, 18.408], [-7.529, 1.67, 18.434], [-1.993, 4.365, 18.452], [-13.078, -0.944, 18.417], [-7.536, -0.99, 18.42], [-4.767, 1.672, 18.426], [-10.289, 1.704, 18.393], [-3.379, 0.351, 19.829], [-0.612, 3.041, 19.813], [-8.929, 0.361, 19.831], [-6.144, 3.025, 19.815], [-11.681, 3.035, 19.834]]}, "structure_relaxed_in_r2scan": {"lattice_angstrom": [[0.0, 5.329, 0.0], [-13.845, -2.664, 0.0], [-4.921, -3.181, 38.064]], "species": ["Ir", "Ir", "Ir", "Ir", "Ir", "Ir", "Ir", "Ir", "Ir", "Ir", "P", "P", "P", "P", "P", "Ir", "Ir", "Ir", "Ir", "Ir", "Ir", "Ir", "Ir", "Ir", "Si", "Si", "Si", "Si", "Si", "Si", "Si", "Si", "Si", "C", "C", "C", "C", "C", "C", "C", "C", "C", "Si", "Si", "Si", "Si", "Si", "Si", "Si", "Si", "Si", "C", "C", "C", "C", "C", "C", "C", "C", "C", "Si", "Si", "Si", "Si", "Si", "Si", "Si", "Si", "Si", "C", "C", "C", "C", "C", "C", "C", "C", "C", "Si", "Si", "Si", "Si", "Si", "Si", "Si", "Si", "Si", "C", "C", "C", "C", "C", "C", "C", "C", "C", "Si", "Si", "Si", "Si", "Si", "Si", "Si", "Si", "Si", "C", "C", "C", "C", "C", "C", "C", "C", "C", "Si", "Si", "Si", "Si", "Si", "Si", "Si", "Si", "Si", "C", "C", "C", "C", "C", "C", "C", "C", "C", "Si", "Si", "Si", "Si", "Si", "Si", "Si", "Si", "Si", "C", "C", "C", "C", "C", "C", "C", "C", "C", "Si", "Si", "Si", "Si", "Si", "Si", "Si", "Si", "Si", "C", "C", "C", "C", "C", "C", "C", "C", "C", "Si", "Si", "Si", "Si", "Si", "Si", "Si", "Si", "Si", "C", "C", "C", "C", "C", "C", "C", "C", "C", "Si", "Si", "Si", "Si", "Si", "Si", "Si", "Si", "Si", "Ir", "Ir", "Ir", "Ir", "Ir", "Ir", "Ir", "Ir", "Ir", "Si", "Si", "P", "P", "P", "P", "P", "Ir", "Ir", "Ir", "Ir", "Ir", "Ir", "Ir", "Ir", "Ir", "Ir", "P", "P", "P", "P", "P", "Ir", "Ir", "Ir", "Ir", "Ir", "Ir", "Ir", "Ir", "Ir", "Ir", "P", "P", "P", "P", "P"], "cartesian_positions_angstrom": [[-8.146, 2.198, -16.782], [-2.624, 2.207, -16.79], [-13.692, -0.438, -16.689], [-10.925, -0.48, -16.671], [-10.923, 2.19, -16.738], [-13.693, 2.228, -16.705], [-8.157, -0.462, -16.638], [-5.381, -0.452, -16.752], [-2.614, -0.464, -16.662], [-5.384, 2.21, -16.59], [-12.315, -1.793, -15.346], [-6.784, 3.509, -15.383], [-3.984, 0.902, -15.386], [-9.538, 0.881, -15.364], [-1.235, 3.538, -15.363], [-2.624, 2.323, -13.979], [-8.154, 2.108, -13.98], [-13.69, -0.485, -13.809], [-10.768, -0.46, -13.809], [-10.925, 2.251, -13.848], [-13.846, 2.225, -13.842], [-7.867, -0.576, -13.766], [-2.895, -0.326, -13.767], [-5.388, 2.208, -13.509], [-1.442, 0.942, -12.441], [-9.322, 3.499, -12.439], [-12.307, -1.8, -12.348], [-7.193, 1.014, -12.245], [-3.598, 3.418, -12.243], [-4.598, 0.477, -12.198], [-6.157, 3.95, -12.198], [-13.444, 0.916, -12.028], [-11.17, 0.887, -12.03], [-1.525, 0.887, -10.497], [-9.245, -1.777, -10.494], [-12.307, -1.789, -10.434], [-7.618, 0.916, -10.408], [-3.166, 3.516, -10.401], [-6.192, 3.572, -10.34], [-4.572, 0.849, -10.341], [-0.039, 3.544, -10.262], [-10.727, 0.888, -10.262], [-1.596, 4.438, -9.812], [-9.18, 1.797, -9.789], [-7.716, -0.874, -9.783], [-3.059, 1.751, -9.777], [-6.112, 1.791, -9.737], [-10.756, -0.912, -9.766], [-0.013, 1.748, -9.764], [-4.648, 4.43, -9.684], [-12.306, 1.773, -9.692], [-1.565, 4.446, -7.901], [-7.71, -0.878, -7.888], [-9.207, 1.789, -7.889], [-3.063, 1.769, -7.882], [-6.136, 1.782, -7.861], [-13.847, -0.906, -7.88], [-10.767, -0.903, -7.88], [-4.623, 4.434, -7.828], [-12.308, 1.784, -7.833], [-1.539, 2.666, -7.249], [-7.684, 2.674, -7.238], [-9.233, 0.008, -7.245], [-6.165, 0.003, -7.23], [-3.079, 0.001, -7.225], [-4.602, 2.657, -7.221], [-12.307, -0.012, -7.24], [-0.017, 5.323, -7.232], [-10.755, 2.662, -7.228], [-12.307, -0.006, -5.35], [-9.233, 0.004, -5.352], [-10.762, 2.663, -5.342], [-6.16, 0.001, -5.343], [-7.688, 2.67, -5.348], [-3.077, 0.002, -5.339], [-4.609, 2.66, -5.338], [-0.007, -0.003, -5.344], [-1.537, 2.668, -5.354], [-0.002, 1.775, -4.717], [-10.767, -0.888, -4.716], [-12.307, 1.774, -4.718], [-7.695, -0.886, -4.714], [-9.226, 1.778, -4.714], [-4.616, 4.441, -4.714], [-6.153, 1.777, -4.713], [-1.541, 4.44, -4.712], [-3.072, 1.777, -4.712], [0.0, 1.776, -2.831], [-10.768, -0.888, -2.831], [-12.307, 1.776, -2.831], [-7.692, -0.888, -2.831], [-9.23, 1.776, -2.831], [-4.615, 4.441, -2.831], [-6.153, 1.776, -2.831], [-1.538, 4.441, -2.831], [-3.077, 1.776, -2.831], [-1.538, 0.888, -2.204], [-12.307, -1.776, -2.204], [0.0, 3.553, -2.204], [-9.23, -1.776, -2.204], [-10.768, 0.888, -2.204], [-6.153, 3.553, -2.204], [-7.692, 0.888, -2.204], [-3.077, 3.553, -2.204], [-4.615, 0.888, -2.204], [-1.538, 0.888, -0.317], [-12.307, -1.776, -0.317], [0.0, 3.553, -0.317], [-9.23, -1.776, -0.317], [-10.768, 0.888, -0.317], [-6.153, 3.553, -0.317], [-7.692, 0.888, -0.317], [-3.077, 3.553, -0.317], [-4.615, 0.888, -0.317], [-12.307, 0.0, 0.314], [-9.23, 0.0, 0.314], [-10.768, 2.664, 0.314], [-6.153, 0.0, 0.314], [-7.692, 2.664, 0.314], [-3.077, 0.0, 0.314], [-4.615, 2.664, 0.314], [0.0, 0.0, 0.314], [-1.538, 2.664, 0.314], [-12.307, 0.0, 2.206], [-9.23, 0.0, 2.206], [-10.768, 2.664, 2.206], [-6.153, 0.0, 2.206], [-7.692, 2.664, 2.206], [-3.077, 0.0, 2.206], [-4.615, 2.664, 2.206], [0.0, 0.0, 2.206], [-1.538, 2.664, 2.206], [-1.538, 0.888, 2.831], [-12.307, -1.776, 2.831], [0.0, 3.553, 2.831], [-9.23, -1.776, 2.831], [-10.768, 0.888, 2.831], [-6.153, 3.553, 2.831], [-7.692, 0.888, 2.831], [-3.077, 3.553, 2.831], [-4.615, 0.888, 2.831], [-1.537, 0.888, 4.716], [-12.305, -1.773, 4.714], [0.0, 3.556, 4.715], [-9.229, -1.776, 4.711], [-10.768, 0.888, 4.715], [-6.152, 3.557, 4.71], [-7.691, 0.891, 4.709], [-3.076, 3.552, 4.711], [-4.613, 0.891, 4.709], [0.002, 1.78, 5.345], [-10.763, -0.889, 5.348], [-12.306, 1.78, 5.345], [-7.692, -0.884, 5.34], [-9.228, 1.776, 5.345], [-4.612, 4.445, 5.34], [-6.152, 1.78, 5.337], [-1.541, 4.44, 5.348], [-3.076, 1.776, 5.345], [-6.151, 1.782, 7.212], [-7.692, -0.881, 7.218], [-4.611, 4.448, 7.218], [-9.226, 1.776, 7.228], [-3.077, 1.776, 7.228], [-1.546, 4.439, 7.234], [-10.757, -0.89, 7.233], [-12.308, 1.782, 7.23], [-13.839, -0.882, 7.23], [-6.151, 0.004, 7.843], [-4.615, 2.675, 7.851], [-7.687, 2.674, 7.85], [-3.082, 0.005, 7.88], [-12.29, 0.004, 7.856], [-9.221, 0.005, 7.879], [-0.012, 5.333, 7.855], [-1.542, 2.658, 7.868], [-10.76, 2.658, 7.868], [-6.15, 0.005, 9.718], [-4.621, 2.681, 9.731], [-7.678, 2.681, 9.729], [-12.267, 0.014, 9.748], [-3.09, 0.004, 9.787], [-9.211, 0.005, 9.784], [-0.031, 0.014, 9.747], [-10.753, 2.642, 9.764], [-1.545, 2.641, 9.763], [-6.15, 1.78, 10.343], [-4.641, -0.885, 10.421], [-7.662, -0.883, 10.416], [-3.118, 1.784, 10.438], [-12.328, 1.807, 10.366], [-9.18, 1.784, 10.438], [-13.814, -0.858, 10.371], [-1.56, 4.408, 10.402], [-10.736, -0.922, 10.406], [-6.141, 1.464, 12.666], [-3.519, 1.853, 12.826], [-8.772, 1.851, 12.823], [-12.844, 2.091, 12.69], [-13.308, -0.572, 12.695], [-4.761, 4.362, 12.809], [-7.554, -0.951, 12.797], [-1.815, 4.047, 12.764], [-10.495, -1.286, 12.775], [-10.906, 0.965, 12.978], [-1.392, 0.962, 12.993], [-6.156, 3.051, 14.291], [-11.793, -2.197, 14.441], [-0.508, 3.166, 14.434], [-3.464, 0.124, 14.366], [-8.874, 0.11, 14.351], [-10.324, 1.614, 15.431], [-1.985, 1.625, 15.434], [-4.76, 1.655, 15.634], [-7.56, 1.644, 15.645], [-13.089, -0.91, 15.746], [-13.072, 1.754, 15.809], [-7.506, -1.035, 15.73], [-4.809, 4.3, 15.768], [-2.028, 4.293, 15.783], [-10.293, -1.043, 15.802], [-3.427, 2.982, 17.138], [-0.653, 0.391, 17.141], [-8.875, 2.98, 17.124], [-6.16, 0.356, 17.126], [-11.678, 0.368, 17.145], [-13.062, 1.724, 18.602], [-10.319, -0.973, 18.633], [-4.772, 4.31, 18.558], [-2.018, 1.713, 18.467], [-7.535, 1.655, 18.563], [-1.994, 4.37, 18.576], [-13.09, -0.944, 18.507], [-7.544, -1.005, 18.493], [-4.775, 1.644, 18.533], [-10.294, 1.697, 18.407], [-3.388, 0.35, 19.932], [-0.613, 3.029, 19.932], [-8.935, 0.368, 19.934], [-6.156, 3.008, 19.929], [-11.682, 3.01, 19.948]]}}, {"contact_face": "(111)", "contact_strains_percent": [3.8, 3.8], "area_angstrom2": 57.4, "formula": "C63Ir38P20Si70", "electron_barrier_eV": 1.43, "hole_barrier_eV": 1.48, "interface_energy_J_per_m2": 1.14, "rough_electron_barrier_at_the_opposite_face_eV": 1.01, "k_mesh": [4, 4, 1], "largest_force_eV_per_angstrom": 0.104, "relaxation_settled": true, "thickest_mixed_layer_angstrom": 0.0, "contact_atoms": 58, "contact_atoms_over_3.6_angstrom_from_the_semiconductors": 38, "structure_from_the_learned_potential": {"lattice_angstrom": [[-1.538, 7.993, 0.0], [-6.153, -5.329, 0.0], [2.026, 4.42, 39.915]], "species": ["Ir", "Ir", "Ir", "Ir", "Ir", "Ir", "Ir", "P", "P", "P", "P", "Ir", "Ir", "Ir", "Ir", "Ir", "Ir", "Si", "Si", "Si", "Si", "Si", "Si", "Si", "C", "C", "C", "C", "C", "C", "C", "Si", "Si", "Si", "Si", "Si", "Si", "Si", "C", "C", "C", "C", "C", "C", "C", "Si", "Si", "Si", "Si", "Si", "Si", "Si", "C", "C", "C", "C", "C", "C", "C", "Si", "Si", "Si", "Si", "Si", "Si", "Si", "C", "C", "C", "C", "C", "C", "C", "Si", "Si", "Si", "Si", "Si", "Si", "Si", "C", "C", "C", "C", "C", "C", "C", "Si", "Si", "Si", "Si", "Si", "Si", "Si", "C", "C", "C", "C", "C", "C", "C", "Si", "Si", "Si", "Si", "Si", "Si", "Si", "C", "C", "C", "C", "C", "C", "C", "Si", "Si", "Si", "Si", "Si", "Si", "Si", "C", "C", "C", "C", "C", "C", "C", "Si", "Si", "Si", "Si", "Si", "Si", "Si", "C", "C", "C", "C", "C", "C", "C", "Si", "Si", "Si", "Si", "Si", "Si", "Si", "P", "P", "P", "Ir", "Ir", "Ir", "P", "Ir", "Ir", "Ir", "Ir", "Ir", "Ir", "P", "P", "P", "P", "Ir", "Ir", "Ir", "Ir", "Ir", "Ir", "Ir", "Ir", "P", "P", "P", "P", "Ir", "Ir", "Ir", "Ir", "Ir", "Ir", "Ir", "Ir", "P", "P", "P", "P"], "cartesian_positions_angstrom": [[-1.241, 2.64, -17.457], [-1.99, 6.652, -17.441], [-4.37, -0.017, -17.423], [-5.05, 3.961, -17.33], [-2.796, -1.748, -15.875], [-3.514, 2.174, -15.768], [-5.776, -4.397, -15.759], [-1.976, 6.06, -15.31], [-4.858, -0.439, -15.289], [-1.306, 2.398, -15.229], [-5.04, 3.734, -15.012], [-6.82, -0.979, -14.21], [-5.81, 1.649, -13.906], [-3.316, 0.203, -13.762], [-4.526, -2.514, -13.746], [-3.322, 4.9, -13.664], [-0.737, -0.338, -13.598], [-6.568, 3.506, -12.502], [-1.391, 5.928, -12.364], [-2.948, -1.609, -12.303], [-6.342, -2.152, -12.231], [-4.375, 1.4, -12.144], [-1.645, 1.253, -12.136], [-3.08, 3.309, -12.077], [-6.206, 3.532, -10.52], [-1.505, 6.157, -10.453], [-3.059, -1.757, -10.442], [-6.148, -1.785, -10.388], [-4.602, 0.921, -10.354], [-1.575, 0.898, -10.298], [-3.056, 3.562, -10.25], [-4.651, 4.44, -9.822], [-4.609, -0.873, -9.804], [-6.165, 1.781, -9.798], [-1.513, -0.9, -9.793], [-6.157, -3.565, -9.745], [-1.516, 4.431, -9.716], [-3.08, 1.785, -9.64], [-4.64, 4.444, -7.912], [-4.611, -0.886, -7.901], [-6.162, 1.785, -7.9], [-1.53, -0.904, -7.896], [-6.149, -3.555, -7.864], [-1.524, 4.442, -7.848], [-3.081, 1.775, -7.798], [-3.084, 5.32, -7.25], [-4.618, -2.659, -7.242], [-1.54, 7.988, -7.24], [-6.143, 0.009, -7.241], [-4.632, 2.675, -7.233], [-3.072, -0.015, -7.231], [-1.531, 2.665, -7.21], [-4.616, -2.662, -5.349], [-6.148, 0.005, -5.35], [-3.076, -0.008, -5.343], [-4.624, 2.67, -5.344], [-0.004, -0.004, -5.349], [-1.534, 2.665, -5.331], [-3.081, 5.325, -5.354], [-6.151, -3.555, -4.715], [-1.537, 4.444, -4.719], [-4.615, -0.889, -4.715], [-6.156, 1.778, -4.715], [-1.54, -0.893, -4.717], [-3.079, 1.776, -4.719], [-4.618, 4.443, -4.716], [-6.153, -3.553, -2.831], [-1.538, 4.441, -2.831], [-4.615, -0.888, -2.831], [-6.153, 1.776, -2.831], [-1.538, -0.888, -2.831], [-3.077, 1.776, -2.831], [-4.615, 4.441, -2.831], [-1.538, 0.888, -2.204], [-3.077, 3.553, -2.204], [-6.153, -1.776, -2.204], [-1.538, 6.217, -2.204], [-3.077, -1.776, -2.204], [-4.615, 0.888, -2.204], [-6.153, 3.553, -2.204], [-1.538, 0.888, -0.317], [-3.077, 3.553, -0.317], [-6.153, -1.776, -0.317], [-1.538, 6.217, -0.317], [-3.077, -1.776, -0.317], [-4.615, 0.888, -0.317], [-6.153, 3.553, -0.317], [-4.615, -2.664, 0.314], [-6.153, 0.0, 0.314], [-3.077, 0.0, 0.314], [-4.615, 2.664, 0.314], [0.0, 0.0, 0.314], [-1.538, 2.664, 0.314], [-3.077, 5.329, 0.314], [-4.615, -2.664, 2.206], [-6.153, 0.0, 2.206], [-3.077, 0.0, 2.206], [-4.615, 2.664, 2.206], [0.0, 0.0, 2.206], [-1.538, 2.664, 2.206], [-3.077, 5.329, 2.206], [-1.538, 0.888, 2.831], [-3.077, 3.553, 2.831], [-6.153, -1.776, 2.831], [-1.538, 6.217, 2.831], [-3.077, -1.776, 2.831], [-4.615, 0.888, 2.831], [-6.153, 3.553, 2.831], [-1.538, 0.89, 4.716], [-3.077, 3.557, 4.715], [-6.152, -1.781, 4.722], [-1.535, 6.219, 4.719], [-3.075, -1.772, 4.727], [-4.621, 0.889, 4.722], [-6.152, 3.55, 4.723], [-6.151, -3.561, 5.352], [-1.535, 4.443, 5.34], [-4.62, -0.887, 5.352], [-6.157, 1.777, 5.362], [-1.53, -0.882, 5.347], [-3.08, 1.779, 5.332], [-4.616, 4.441, 5.346], [-3.079, 1.778, 7.205], [-1.536, 4.447, 7.22], [-1.521, -0.878, 7.234], [-4.617, 4.436, 7.237], [-4.626, -0.88, 7.248], [-6.151, -3.564, 7.252], [-6.158, 1.778, 7.269], [-1.548, 2.669, 7.832], [-3.064, 0.008, 7.839], [-3.073, 5.338, 7.839], [-4.617, -2.66, 7.856], [-4.603, 2.648, 7.872], [-6.174, 0.007, 7.9], [-7.688, 2.659, 7.933], [-1.552, 2.675, 9.688], [-3.056, 0.008, 9.698], [-3.091, 5.336, 9.701], [-4.573, 2.631, 9.765], [-4.619, -2.649, 9.776], [-6.202, 0.011, 9.826], [-7.688, 2.663, 9.903], [-4.606, 4.417, 10.281], [-4.605, -0.834, 10.301], [-6.191, -3.501, 10.345], [-1.617, 4.412, 10.417], [-3.009, 1.746, 10.451], [-1.595, -0.922, 10.478], [-6.082, 1.794, 10.546], [-4.279, -0.184, 12.485], [-0.522, 2.448, 12.527], [-4.505, 4.371, 12.546], [-2.168, 4.147, 12.718], [-2.013, -1.345, 12.745], [-2.613, 1.419, 12.786], [-1.362, 6.24, 12.982], [-5.475, 1.751, 12.942], [-4.628, -2.258, 13.452], [-4.52, 3.857, 14.796], [-0.828, 2.591, 14.861], [-3.836, 0.02, 14.884], [-1.548, 6.682, 15.149], [-1.584, 0.47, 15.557], [-5.32, 1.756, 15.642], [-2.292, 4.353, 15.649], [-4.604, -2.244, 15.746], [-6.116, -0.528, 16.408], [-3.066, 2.18, 16.43], [-5.3, -4.395, 16.395], [-2.353, -1.862, 16.384], [-1.5, 0.385, 17.898], [-4.586, -2.251, 18.04], [-2.294, 4.408, 17.959], [-5.378, 1.738, 17.957], [-2.283, -1.807, 18.704], [-5.367, -4.482, 18.714], [-3.056, 2.166, 18.732], [-6.144, -0.471, 18.714], [-0.771, 2.605, 19.443], [-3.816, -0.015, 19.461], [-1.524, 6.632, 19.451], [-4.583, 3.944, 19.478], [-2.283, -1.783, 21.016], [-5.375, -4.482, 21.027], [-3.042, 2.156, 21.048], [-6.157, -0.495, 21.01], [-4.596, 3.984, 21.79], [-1.544, 6.636, 21.774], [-3.772, -0.025, 21.794], [-0.755, 2.627, 21.75]]}, "structure_relaxed_in_r2scan": {"lattice_angstrom": [[-1.538, 7.993, 0.0], [-6.153, -5.329, 0.0], [2.081, 4.401, 39.915]], "species": ["Ir", "Ir", "Ir", "Ir", "Ir", "Ir", "Ir", "P", "P", "P", "P", "Ir", "Ir", "Ir", "Ir", "Ir", "Ir", "Si", "Si", "Si", "Si", "Si", "Si", "Si", "C", "C", "C", "C", "C", "C", "C", "Si", "Si", "Si", "Si", "Si", "Si", "Si", "C", "C", "C", "C", "C", "C", "C", "Si", "Si", "Si", "Si", "Si", "Si", "Si", "C", "C", "C", "C", "C", "C", "C", "Si", "Si", "Si", "Si", "Si", "Si", "Si", "C", "C", "C", "C", "C", "C", "C", "Si", "Si", "Si", "Si", "Si", "Si", "Si", "C", "C", "C", "C", "C", "C", "C", "Si", "Si", "Si", "Si", "Si", "Si", "Si", "C", "C", "C", "C", "C", "C", "C", "Si", "Si", "Si", "Si", "Si", "Si", "Si", "C", "C", "C", "C", "C", "C", "C", "Si", "Si", "Si", "Si", "Si", "Si", "Si", "C", "C", "C", "C", "C", "C", "C", "Si", "Si", "Si", "Si", "Si", "Si", "Si", "C", "C", "C", "C", "C", "C", "C", "Si", "Si", "Si", "Si", "Si", "Si", "Si", "P", "P", "P", "Ir", "Ir", "Ir", "P", "Ir", "Ir", "Ir", "Ir", "Ir", "Ir", "P", "P", "P", "P", "Ir", "Ir", "Ir", "Ir", "Ir", "Ir", "Ir", "Ir", "P", "P", "P", "P", "Ir", "Ir", "Ir", "Ir", "Ir", "Ir", "Ir", "Ir", "P", "P", "P", "P"], "cartesian_positions_angstrom": [[-1.282, 2.639, -17.518], [-2.001, 6.65, -17.434], [-4.402, -0.016, -17.42], [-5.062, 3.942, -17.339], [-2.827, -1.746, -15.884], [-3.523, 2.157, -15.739], [-5.793, -4.36, -15.749], [-2.006, 6.086, -15.296], [-4.85, -0.399, -15.284], [-1.297, 2.497, -15.303], [-5.06, 3.725, -15.024], [-6.823, -0.953, -14.188], [-5.765, 1.636, -13.936], [-3.256, 0.181, -13.754], [-4.525, -2.518, -13.777], [-3.332, 4.9, -13.658], [-0.678, -0.318, -13.568], [-6.557, 3.514, -12.474], [-1.394, 5.918, -12.362], [-2.966, -1.646, -12.301], [-6.333, -2.16, -12.238], [-4.373, 1.397, -12.154], [-1.65, 1.253, -12.133], [-3.095, 3.303, -12.076], [-6.199, 3.538, -10.506], [-1.499, 6.159, -10.452], [-3.055, -1.756, -10.441], [-6.148, -1.793, -10.388], [-4.596, 0.92, -10.36], [-1.572, 0.907, -10.291], [-3.055, 3.554, -10.249], [-4.643, 4.439, -9.816], [-4.608, -0.876, -9.812], [-6.158, 1.781, -9.8], [-1.511, -0.895, -9.799], [-6.154, -3.565, -9.738], [-1.514, 4.431, -9.718], [-3.078, 1.781, -9.635], [-4.637, 4.443, -7.904], [-4.61, -0.889, -7.903], [-6.16, 1.782, -7.897], [-1.527, -0.904, -7.897], [-6.148, -3.558, -7.858], [-1.521, 4.44, -7.847], [-3.083, 1.774, -7.794], [-3.08, 5.32, -7.252], [-4.616, -2.66, -7.242], [-1.538, 7.986, -7.24], [-6.141, 0.006, -7.243], [-4.631, 2.672, -7.233], [-3.072, -0.017, -7.236], [-1.53, 2.664, -7.213], [-4.615, -2.662, -5.348], [-6.145, 0.004, -5.349], [-3.074, -0.01, -5.345], [-4.623, 2.67, -5.343], [-0.002, -0.005, -5.347], [-1.533, 2.664, -5.332], [-3.079, 5.323, -5.354], [-6.15, -3.556, -4.716], [-1.535, 4.442, -4.719], [-4.613, -0.889, -4.715], [-6.154, 1.777, -4.715], [-1.538, -0.894, -4.717], [-3.078, 1.774, -4.72], [-4.618, 4.443, -4.716], [-6.153, -3.553, -2.831], [-1.538, 4.441, -2.831], [-4.615, -0.888, -2.831], [-6.153, 1.776, -2.831], [-1.538, -0.888, -2.831], [-3.077, 1.776, -2.831], [-4.615, 4.441, -2.831], [-1.538, 0.888, -2.204], [-3.077, 3.553, -2.204], [-6.153, -1.776, -2.204], [-1.538, 6.217, -2.204], [-3.077, -1.776, -2.204], [-4.615, 0.888, -2.204], [-6.153, 3.553, -2.204], [-1.538, 0.888, -0.317], [-3.077, 3.553, -0.317], [-6.153, -1.776, -0.317], [-1.538, 6.217, -0.317], [-3.077, -1.776, -0.317], [-4.615, 0.888, -0.317], [-6.153, 3.553, -0.317], [-4.615, -2.664, 0.314], [-6.153, 0.0, 0.314], [-3.077, 0.0, 0.314], [-4.615, 2.664, 0.314], [0.0, 0.0, 0.314], [-1.538, 2.664, 0.314], [-3.077, 5.329, 0.314], [-4.615, -2.664, 2.206], [-6.153, 0.0, 2.206], [-3.077, 0.0, 2.206], [-4.615, 2.664, 2.206], [0.0, 0.0, 2.206], [-1.538, 2.664, 2.206], [-3.077, 5.329, 2.206], [-1.538, 0.888, 2.831], [-3.077, 3.553, 2.831], [-6.153, -1.776, 2.831], [-1.538, 6.217, 2.831], [-3.077, -1.776, 2.831], [-4.615, 0.888, 2.831], [-6.153, 3.553, 2.831], [-1.54, 0.895, 4.714], [-3.08, 3.561, 4.713], [-6.156, -1.776, 4.719], [-1.539, 6.224, 4.715], [-3.078, -1.768, 4.723], [-4.623, 0.893, 4.719], [-6.156, 3.556, 4.719], [-6.154, -3.554, 5.352], [-1.539, 4.449, 5.34], [-4.623, -0.881, 5.35], [-6.16, 1.783, 5.358], [-1.534, -0.877, 5.346], [-3.082, 1.784, 5.334], [-4.62, 4.447, 5.345], [-3.082, 1.788, 7.205], [-1.542, 4.456, 7.217], [-1.531, -0.87, 7.232], [-4.626, 4.45, 7.233], [-4.629, -0.87, 7.241], [-6.157, -3.551, 7.248], [-6.163, 1.79, 7.259], [-1.553, 2.68, 7.839], [-3.071, 0.019, 7.845], [-3.08, 5.346, 7.843], [-4.625, -2.646, 7.862], [-4.609, 2.663, 7.866], [-6.178, 0.016, 7.893], [-7.696, 2.672, 7.925], [-1.561, 2.688, 9.698], [-3.069, 0.03, 9.708], [-3.094, 5.351, 9.71], [-4.589, 2.658, 9.756], [-4.63, -2.63, 9.788], [-6.204, 0.027, 9.81], [-7.703, 2.677, 9.893], [-4.615, 4.437, 10.275], [-4.614, -0.812, 10.309], [-6.202, -3.494, 10.352], [-1.61, 4.43, 10.422], [-3.031, 1.772, 10.459], [-1.61, -0.904, 10.474], [-6.101, 1.807, 10.51], [-4.304, -0.18, 12.503], [-0.536, 2.47, 12.532], [-4.47, 4.453, 12.523], [-2.148, 4.181, 12.738], [-2.016, -1.318, 12.758], [-2.681, 1.479, 12.827], [-1.363, 6.291, 13.051], [-5.497, 1.763, 12.834], [-4.612, -2.267, 13.472], [-4.427, 3.694, 14.715], [-0.841, 2.549, 14.832], [-3.783, -0.001, 14.881], [-1.582, 6.633, 15.228], [-1.56, 0.438, 15.566], [-5.298, 1.667, 15.664], [-2.294, 4.291, 15.668], [-4.641, -2.271, 15.758], [-6.095, -0.581, 16.419], [-3.023, 2.124, 16.469], [-5.226, -4.424, 16.36], [-2.405, -2.002, 16.361], [-1.448, 0.279, 17.859], [-4.579, -2.296, 18.076], [-2.265, 4.371, 17.964], [-5.362, 1.696, 17.959], [-2.261, -1.869, 18.703], [-5.353, -4.54, 18.699], [-3.052, 2.136, 18.761], [-6.118, -0.518, 18.727], [-0.78, 2.532, 19.432], [-3.776, -0.04, 19.48], [-1.493, 6.581, 19.48], [-4.556, 3.894, 19.511], [-2.263, -1.823, 21.016], [-5.356, -4.489, 21.017], [-2.997, 2.12, 21.077], [-6.133, -0.569, 21.006], [-4.57, 3.956, 21.828], [-1.52, 6.603, 21.794], [-3.746, -0.068, 21.811], [-0.713, 2.589, 21.742]]}}], "notes_on_the_results": {"notes": ["the search could add or remove atoms at the chemical potentials given, as if from a reservoir, and the interface energy includes what that gained; had the two crystals been their only source, with pure elements left over, the same cells would give 1.69 J/m², or less if those elements reacted in turn"]}, "run_times": ["structure search with the learned potential PET-MAD, 3 runs (191 to 241 atoms): 1,080 to 1,674 s each on 16 vCPUs (AMD EPYC).", "r²SCAN relaxation in our DFT code, 2 runs (191 to 241 atoms): 242 to 1,110 s each on 16 vCPUs (Intel Xeon).", "r²SCAN single point in our DFT code (241 atoms): 2,342 s on 16 vCPUs (Intel Xeon).", "r²SCAN single point in our DFT code (191 atoms): 248 s on 16 vCPUs (Intel Xeon)."]}